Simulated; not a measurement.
{"series": "a molecule that passivates one dangling bond and frees an H atom (at H166, a dangling bond on Si, backed by three N) in a stack of Si₃N₄ on the polar faces of GaN, by the molecule", "what_changes": "the molecule", "about": "These values are gathered from the members' own records, and the series may have further members that aren't given here. A pair of members is compared in the methods that have both. The methods disagree on it if two put it in opposite orders, each by more than any stated margin, and it's otherwise too close to tell if one is within that margin. Signs are counted likewise. A percentage is null where the mean size is within the margin. Agreement between methods doesn't show that they're right.", "quantities": [{"quantity": "the barrier from the start, in eV", "methods_and_checks": ["Plane-wave PAW DFT, with waves that fade out about a cutoff of 510 eV and end at 561, the one k-point (¼, ¼, ¼) and 0.01 eV of Gaussian smearing. A learned potential proposed each route, and r²SCAN and HSE06 each relaxed its ends and its elastic band, unless a member's note says otherwise. The other hybrids are single points on HSE06's path, and the other functionals on r²SCAN's. Each member has its own lowest route, so the partner atoms can differ, as well as what the series changes. A route has a start and an end. Each is this route's own local minimum, with the reactants or the products side by side, and their lowest form can lie well under it. A site alone was relaxed once from the clean stack's structure, with no search for lower forms. Against 10 measured activation energies of H₂'s reaction with dangling bonds and of the H's loss, with zero-point terms, HSE06 was 0.35 eV off on average (16% of their size). That missed our marks, but beat predicting no change between like cases. The others' mean misses were: HISS 0.36 eV (17%), r²SCAN 0.39 eV (18%). At the Si and Ge of a channel, its barriers counted from H₂ in the gas were on average 0.33 eV too low (21%), and its energies to free an H atom 0.48 eV too high (18%). Some of the measured barriers count from H₂ dissolved in the oxide, which could move that first error by 0.1 eV (6%) either way. Those are all in Si, SiGe, SiC or SiO₂, and no other material's, passivant's or step's energy was checked."], "members": [{"member": "HF", "note": "In HSE06 and r²SCAN the start reacted as it relaxed, so it was relaxed again with Si165–F293 held apart, at about a learned potential's distance. It is no minimum, and energies that count from it depend on that distance. In HSE06 the path from the end has to climb at least 1.49 eV out of a well past the top, which is more than its barrier. So no rate is given that way. In HSE06 and r²SCAN the top still has the end's bonds unstretched. They change between other images, where a top of their own wasn't climbed, and could be higher. In HSE06 the path passes a well of at least 1.49 eV, so it is more than one step, and only one of its tops was climbed. In HSE06 the path dips at least 1.49 eV under its start on that side of the top, so the barrier from that dip is higher. In r²SCAN the path from the end has to climb at least 1.57 eV out of a well past the top, which is more than its barrier. So no rate is given that way. In r²SCAN the path passes a well of at least 1.57 eV, so it is more than one step, and only one of its tops was climbed. In r²SCAN the path dips at least 1.57 eV under its start on that side of the top, so the barrier from that dip is higher.", "HSE06": 0.38, "HISS": 0.39, "LC-ωPBE": 0.43, "r²SCAN": 0.19, "r²SCAN+rVV10": 0.18, "RPBE": 0.38}, {"member": "H₂", "HSE06": 0.45, "HISS": 0.44, "LC-ωPBE": 0.44, "r²SCAN": 0.4, "r²SCAN+rVV10": 0.39, "RPBE": 0.53}, {"member": "NH₃", "note": "In r²SCAN the step between the relaxed ends differs from its name, as Si223–N250 also forms and Si165–N293 is bonded at both ends. In r²SCAN the H that is given off ends bonded to N177, and not as a free atom. The hybrids' values are single points on r²SCAN's path. In HSE06, HISS, r²SCAN, r²SCAN+rVV10 and RPBE throughout the step a carrier stays in the stack's own bands, or on atoms further from the site, so the reacting atoms have another charge than the cell's, and the energies have no correction.", "HSE06": 0.77, "HISS": 0.92, "r²SCAN": 0.73, "r²SCAN+rVV10": 0.73, "RPBE": 0.6}], "agreement": {"margin": 0.05, "all methods": {"on_each_member's_sign": {"agree": 3, "disagree": 0}, "on_each_pair's_order": {"agree": 2, "disagree": 0, "too_close_to_tell": 1}}, "HISS against HSE06": {"on_each_member's_sign": {"agree": 3, "disagree": 0}, "on_each_pair's_order": {"agree": 2, "disagree": 0, "too_close_to_tell": 1}, "mean_difference": 0.05, "mean_absolute_difference_as_percent_of_the_mean_size": 10.6, "mean_absolute_difference_in_changes_between_members_as_percent_of_their_mean_size": 41.0}, "r²SCAN against HSE06": {"on_each_member's_sign": {"agree": 3, "disagree": 0}, "on_each_pair's_order": {"agree": 3, "disagree": 0}, "mean_difference": -0.0933, "mean_absolute_difference_as_percent_of_the_mean_size": 17.5, "mean_absolute_difference_in_changes_between_members_as_percent_of_their_mean_size": 38.5}, "r²SCAN+rVV10 against HSE06": {"on_each_member's_sign": {"agree": 3, "disagree": 0}, "on_each_pair's_order": {"agree": 3, "disagree": 0}, "mean_difference": -0.1, "mean_absolute_difference_as_percent_of_the_mean_size": 18.8, "mean_absolute_difference_in_changes_between_members_as_percent_of_their_mean_size": 41.0}, "RPBE against HSE06": {"on_each_member's_sign": {"agree": 3, "disagree": 0}, "on_each_pair's_order": {"agree": 3, "disagree": 0}, "mean_difference": -0.03, "mean_absolute_difference_as_percent_of_the_mean_size": 15.6, "mean_absolute_difference_in_changes_between_members_as_percent_of_their_mean_size": 64.1}, "LC-ωPBE against HSE06": {"on_each_member's_sign": {"agree": 2, "disagree": 0}, "on_each_pair's_order": {"agree": 0, "disagree": 0, "too_close_to_tell": 1}, "mean_difference": 0.02, "mean_absolute_difference_as_percent_of_the_mean_size": 7.2, "mean_absolute_difference_in_changes_between_members_as_percent_of_their_mean_size": 85.7}}}, {"quantity": "the reverse barrier, in eV", "methods_and_checks": ["Plane-wave PAW DFT, with waves that fade out about a cutoff of 510 eV and end at 561, the one k-point (¼, ¼, ¼) and 0.01 eV of Gaussian smearing. A learned potential proposed each route, and r²SCAN and HSE06 each relaxed its ends and its elastic band, unless a member's note says otherwise. The other hybrids are single points on HSE06's path, and the other functionals on r²SCAN's. Each member has its own lowest route, so the partner atoms can differ, as well as what the series changes. A route has a start and an end. Each is this route's own local minimum, with the reactants or the products side by side, and their lowest form can lie well under it. A site alone was relaxed once from the clean stack's structure, with no search for lower forms. Against 10 measured activation energies of H₂'s reaction with dangling bonds and of the H's loss, with zero-point terms, HSE06 was 0.35 eV off on average (16% of their size). That missed our marks, but beat predicting no change between like cases. The others' mean misses were: HISS 0.36 eV (17%), r²SCAN 0.39 eV (18%). At the Si and Ge of a channel, its barriers counted from H₂ in the gas were on average 0.33 eV too low (21%), and its energies to free an H atom 0.48 eV too high (18%). Some of the measured barriers count from H₂ dissolved in the oxide, which could move that first error by 0.1 eV (6%) either way. Those are all in Si, SiGe, SiC or SiO₂, and no other material's, passivant's or step's energy was checked."], "members": [{"member": "HF", "note": "In HSE06 and r²SCAN the start reacted as it relaxed, so it was relaxed again with Si165–F293 held apart, at about a learned potential's distance. It is no minimum, and energies that count from it depend on that distance. In HSE06 the path from the end has to climb at least 1.49 eV out of a well past the top, which is more than its barrier. So no rate is given that way. In HSE06 and r²SCAN the top still has the end's bonds unstretched. They change between other images, where a top of their own wasn't climbed, and could be higher. In HSE06 the path passes a well of at least 1.49 eV, so it is more than one step, and only one of its tops was climbed. In HSE06 the path dips at least 1.49 eV under its start on that side of the top, so the barrier from that dip is higher. In r²SCAN the path from the end has to climb at least 1.57 eV out of a well past the top, which is more than its barrier. So no rate is given that way. In r²SCAN the path passes a well of at least 1.57 eV, so it is more than one step, and only one of its tops was climbed. In r²SCAN the path dips at least 1.57 eV under its start on that side of the top, so the barrier from that dip is higher.", "HSE06": 0.6, "HISS": 0.77, "LC-ωPBE": 0.82, "r²SCAN": 0.51, "r²SCAN+rVV10": 0.51, "RPBE": 0.34}, {"member": "H₂", "HSE06": 0.13, "HISS": 0.2, "LC-ωPBE": 0.24, "r²SCAN": 0.12, "r²SCAN+rVV10": 0.12, "RPBE": 0.05}, {"member": "NH₃", "note": "In r²SCAN the step between the relaxed ends differs from its name, as Si223–N250 also forms and Si165–N293 is bonded at both ends. In r²SCAN the H that is given off ends bonded to N177, and not as a free atom. The hybrids' values are single points on r²SCAN's path. In HSE06, HISS, r²SCAN, r²SCAN+rVV10 and RPBE throughout the step a carrier stays in the stack's own bands, or on atoms further from the site, so the reacting atoms have another charge than the cell's, and the energies have no correction.", "HSE06": 0.75, "HISS": 0.93, "r²SCAN": 0.71, "r²SCAN+rVV10": 0.7, "RPBE": 0.58}], "agreement": {"margin": 0.05, "all methods": {"on_each_member's_sign": {"agree": 2, "disagree": 0, "too_close_to_tell": 1}, "on_each_pair's_order": {"agree": 3, "disagree": 0}}, "HISS against HSE06": {"on_each_member's_sign": {"agree": 3, "disagree": 0}, "on_each_pair's_order": {"agree": 3, "disagree": 0}, "mean_difference": 0.14, "mean_absolute_difference_as_percent_of_the_mean_size": 28.4, "mean_absolute_difference_in_changes_between_members_as_percent_of_their_mean_size": 17.7}, "r²SCAN against HSE06": {"on_each_member's_sign": {"agree": 3, "disagree": 0}, "on_each_pair's_order": {"agree": 3, "disagree": 0}, "mean_difference": -0.0467, "mean_absolute_difference_as_percent_of_the_mean_size": 9.5, "mean_absolute_difference_in_changes_between_members_as_percent_of_their_mean_size": 12.9}, "r²SCAN+rVV10 against HSE06": {"on_each_member's_sign": {"agree": 3, "disagree": 0}, "on_each_pair's_order": {"agree": 3, "disagree": 0}, "mean_difference": -0.05, "mean_absolute_difference_as_percent_of_the_mean_size": 10.1, "mean_absolute_difference_in_changes_between_members_as_percent_of_their_mean_size": 12.9}, "RPBE against HSE06": {"on_each_member's_sign": {"agree": 2, "disagree": 0, "too_close_to_tell": 1}, "on_each_pair's_order": {"agree": 3, "disagree": 0}, "mean_difference": -0.17, "mean_absolute_difference_as_percent_of_the_mean_size": 34.5, "mean_absolute_difference_in_changes_between_members_as_percent_of_their_mean_size": 29.0}, "LC-ωPBE against HSE06": {"on_each_member's_sign": {"agree": 2, "disagree": 0}, "on_each_pair's_order": {"agree": 1, "disagree": 0}, "mean_difference": 0.165, "mean_absolute_difference_as_percent_of_the_mean_size": 45.2, "mean_absolute_difference_in_changes_between_members_as_percent_of_their_mean_size": 23.4}}}, {"quantity": "the reaction energy, in eV", "methods_and_checks": ["Plane-wave PAW DFT, with waves that fade out about a cutoff of 510 eV and end at 561, the one k-point (¼, ¼, ¼) and 0.01 eV of Gaussian smearing. A learned potential proposed each route, and r²SCAN and HSE06 each relaxed its ends and its elastic band, unless a member's note says otherwise. The other hybrids are single points on HSE06's path, and the other functionals on r²SCAN's. Each member has its own lowest route, so the partner atoms can differ, as well as what the series changes. A route has a start and an end. Each is this route's own local minimum, with the reactants or the products side by side, and their lowest form can lie well under it. A site alone was relaxed once from the clean stack's structure, with no search for lower forms. Against 10 measured activation energies of H₂'s reaction with dangling bonds and of the H's loss, with zero-point terms, HSE06 was 0.35 eV off on average (16% of their size). That missed our marks, but beat predicting no change between like cases. The others' mean misses were: HISS 0.36 eV (17%), r²SCAN 0.39 eV (18%). At the Si and Ge of a channel, its barriers counted from H₂ in the gas were on average 0.33 eV too low (21%), and its energies to free an H atom 0.48 eV too high (18%). Some of the measured barriers count from H₂ dissolved in the oxide, which could move that first error by 0.1 eV (6%) either way. Those are all in Si, SiGe, SiC or SiO₂, and no other material's, passivant's or step's energy was checked."], "members": [{"member": "HF", "note": "In HSE06 and r²SCAN the start reacted as it relaxed, so it was relaxed again with Si165–F293 held apart, at about a learned potential's distance. It is no minimum, and energies that count from it depend on that distance. In HSE06 the path from the end has to climb at least 1.49 eV out of a well past the top, which is more than its barrier. So no rate is given that way. In HSE06 and r²SCAN the top still has the end's bonds unstretched. They change between other images, where a top of their own wasn't climbed, and could be higher. In HSE06 the path passes a well of at least 1.49 eV, so it is more than one step, and only one of its tops was climbed. In HSE06 the path dips at least 1.49 eV under its start on that side of the top, so the barrier from that dip is higher. In r²SCAN the path from the end has to climb at least 1.57 eV out of a well past the top, which is more than its barrier. So no rate is given that way. In r²SCAN the path passes a well of at least 1.57 eV, so it is more than one step, and only one of its tops was climbed. In r²SCAN the path dips at least 1.57 eV under its start on that side of the top, so the barrier from that dip is higher.", "HSE06": -0.21, "HISS": -0.38, "LC-ωPBE": -0.38, "r²SCAN": -0.32, "r²SCAN+rVV10": -0.33, "RPBE": 0.04}, {"member": "H₂", "HSE06": 0.31, "HISS": 0.24, "LC-ωPBE": 0.2, "r²SCAN": 0.28, "r²SCAN+rVV10": 0.27, "RPBE": 0.48}, {"member": "NH₃", "note": "In r²SCAN the step between the relaxed ends differs from its name, as Si223–N250 also forms and Si165–N293 is bonded at both ends. In r²SCAN the H that is given off ends bonded to N177, and not as a free atom. The hybrids' values are single points on r²SCAN's path. In HSE06, HISS, r²SCAN, r²SCAN+rVV10 and RPBE throughout the step a carrier stays in the stack's own bands, or on atoms further from the site, so the reacting atoms have another charge than the cell's, and the energies have no correction.", "HSE06": 0.02, "HISS": -0.01, "r²SCAN": 0.02, "r²SCAN+rVV10": 0.02, "RPBE": 0.02}], "agreement": {"margin": 0.05, "all methods": {"on_each_member's_sign": {"agree": 1, "disagree": 0, "too_close_to_tell": 2}, "on_each_pair's_order": {"agree": 2, "disagree": 0, "too_close_to_tell": 1}}, "HISS against HSE06": {"on_each_member's_sign": {"agree": 2, "disagree": 0, "too_close_to_tell": 1}, "on_each_pair's_order": {"agree": 3, "disagree": 0}, "mean_difference": -0.09, "mean_absolute_difference_as_percent_of_the_mean_size": 50.0, "mean_absolute_difference_in_changes_between_members_as_percent_of_their_mean_size": 26.9}, "r²SCAN against HSE06": {"on_each_member's_sign": {"agree": 2, "disagree": 0, "too_close_to_tell": 1}, "on_each_pair's_order": {"agree": 3, "disagree": 0}, "mean_difference": -0.0467, "mean_absolute_difference_as_percent_of_the_mean_size": 25.9, "mean_absolute_difference_in_changes_between_members_as_percent_of_their_mean_size": 21.2}, "r²SCAN+rVV10 against HSE06": {"on_each_member's_sign": {"agree": 2, "disagree": 0, "too_close_to_tell": 1}, "on_each_pair's_order": {"agree": 3, "disagree": 0}, "mean_difference": -0.0533, "mean_absolute_difference_as_percent_of_the_mean_size": 29.6, "mean_absolute_difference_in_changes_between_members_as_percent_of_their_mean_size": 23.1}, "RPBE against HSE06": {"on_each_member's_sign": {"agree": 1, "disagree": 0, "too_close_to_tell": 2}, "on_each_pair's_order": {"agree": 2, "disagree": 0, "too_close_to_tell": 1}, "mean_difference": 0.14, "mean_absolute_difference_as_percent_of_the_mean_size": 77.8, "mean_absolute_difference_in_changes_between_members_as_percent_of_their_mean_size": 48.1}, "LC-ωPBE against HSE06": {"on_each_member's_sign": {"agree": 2, "disagree": 0}, "on_each_pair's_order": {"agree": 1, "disagree": 0}, "mean_difference": -0.14, "mean_absolute_difference_as_percent_of_the_mean_size": 53.8, "mean_absolute_difference_in_changes_between_members_as_percent_of_their_mean_size": 11.5}}}, {"quantity": "the top's height over the separated reactants, with the site neutral, any molecule in the gas and any carrier at the band edge of GaN, in eV", "methods_and_checks": ["Plane-wave PAW DFT, with waves that fade out about a cutoff of 510 eV and end at 561, the one k-point (¼, ¼, ¼) and 0.01 eV of Gaussian smearing. A learned potential proposed each route, and r²SCAN and HSE06 each relaxed its ends and its elastic band, unless a member's note says otherwise. The other hybrids are single points on HSE06's path, and the other functionals on r²SCAN's. Each member has its own lowest route, so the partner atoms can differ, as well as what the series changes. A route has a start and an end. Each is this route's own local minimum, with the reactants or the products side by side, and their lowest form can lie well under it. A site alone was relaxed once from the clean stack's structure, with no search for lower forms. Against 10 measured activation energies of H₂'s reaction with dangling bonds and of the H's loss, with zero-point terms, HSE06 was 0.35 eV off on average (16% of their size). That missed our marks, but beat predicting no change between like cases. The others' mean misses were: HISS 0.36 eV (17%), r²SCAN 0.39 eV (18%). At the Si and Ge of a channel, its barriers counted from H₂ in the gas were on average 0.33 eV too low (21%), and its energies to free an H atom 0.48 eV too high (18%). Some of the measured barriers count from H₂ dissolved in the oxide, which could move that first error by 0.1 eV (6%) either way. Those are all in Si, SiGe, SiC or SiO₂, and no other material's, passivant's or step's energy was checked."], "members": [{"member": "HF", "note": "In HSE06 and r²SCAN the start reacted as it relaxed, so it was relaxed again with Si165–F293 held apart, at about a learned potential's distance. It is no minimum, and energies that count from it depend on that distance. In HSE06 the path from the end has to climb at least 1.49 eV out of a well past the top, which is more than its barrier. So no rate is given that way. In HSE06 and r²SCAN the top still has the end's bonds unstretched. They change between other images, where a top of their own wasn't climbed, and could be higher. In HSE06 the path passes a well of at least 1.49 eV, so it is more than one step, and only one of its tops was climbed. In HSE06 the path dips at least 1.49 eV under its start on that side of the top, so the barrier from that dip is higher. In r²SCAN the path from the end has to climb at least 1.57 eV out of a well past the top, which is more than its barrier. So no rate is given that way. In r²SCAN the path passes a well of at least 1.57 eV, so it is more than one step, and only one of its tops was climbed. In r²SCAN the path dips at least 1.57 eV under its start on that side of the top, so the barrier from that dip is higher.", "HSE06": 0.27, "HISS": 0.23, "LC-ωPBE": 0.3, "r²SCAN": -0.15, "r²SCAN+rVV10": -0.35, "RPBE": 0.63}, {"member": "H₂", "HSE06": 0.86, "HISS": 0.81, "LC-ωPBE": 0.85, "r²SCAN": 0.77, "r²SCAN+rVV10": 0.64, "RPBE": 1.22}], "agreement": {"margin": 0.05, "all methods": {"on_each_member's_sign": {"agree": 1, "disagree": 1}, "on_each_pair's_order": {"agree": 1, "disagree": 0}}, "HISS against HSE06": {"on_each_member's_sign": {"agree": 2, "disagree": 0}, "on_each_pair's_order": {"agree": 1, "disagree": 0}, "mean_difference": -0.045, "mean_absolute_difference_as_percent_of_the_mean_size": 8.0, "mean_absolute_difference_in_changes_between_members_as_percent_of_their_mean_size": 1.7}, "LC-ωPBE against HSE06": {"on_each_member's_sign": {"agree": 2, "disagree": 0}, "on_each_pair's_order": {"agree": 1, "disagree": 0}, "mean_difference": 0.01, "mean_absolute_difference_as_percent_of_the_mean_size": 3.5, "mean_absolute_difference_in_changes_between_members_as_percent_of_their_mean_size": 6.8}, "r²SCAN against HSE06": {"on_each_member's_sign": {"agree": 1, "disagree": 1}, "on_each_pair's_order": {"agree": 1, "disagree": 0}, "mean_difference": -0.255, "mean_absolute_difference_as_percent_of_the_mean_size": 45.1, "mean_absolute_difference_in_changes_between_members_as_percent_of_their_mean_size": 55.9}, "r²SCAN+rVV10 against HSE06": {"on_each_member's_sign": {"agree": 1, "disagree": 1}, "on_each_pair's_order": {"agree": 1, "disagree": 0}, "mean_difference": -0.42, "mean_absolute_difference_as_percent_of_the_mean_size": 74.3, "mean_absolute_difference_in_changes_between_members_as_percent_of_their_mean_size": 67.8}, "RPBE against HSE06": {"on_each_member's_sign": {"agree": 2, "disagree": 0}, "on_each_pair's_order": {"agree": 1, "disagree": 0}, "mean_difference": 0.36, "mean_absolute_difference_as_percent_of_the_mean_size": 63.7, "mean_absolute_difference_in_changes_between_members_as_percent_of_their_mean_size": 0.0}}}, {"quantity": "the reaction energy between the separated reactants and products, in eV", "methods_and_checks": ["Plane-wave PAW DFT, with waves that fade out about a cutoff of 510 eV and end at 561, the one k-point (¼, ¼, ¼) and 0.01 eV of Gaussian smearing. A learned potential proposed each route, and r²SCAN and HSE06 each relaxed its ends and its elastic band, unless a member's note says otherwise. The other hybrids are single points on HSE06's path, and the other functionals on r²SCAN's. Each member has its own lowest route, so the partner atoms can differ, as well as what the series changes. A route has a start and an end. Each is this route's own local minimum, with the reactants or the products side by side, and their lowest form can lie well under it. A site alone was relaxed once from the clean stack's structure, with no search for lower forms. Against 10 measured activation energies of H₂'s reaction with dangling bonds and of the H's loss, with zero-point terms, HSE06 was 0.35 eV off on average (16% of their size). That missed our marks, but beat predicting no change between like cases. The others' mean misses were: HISS 0.36 eV (17%), r²SCAN 0.39 eV (18%). At the Si and Ge of a channel, its barriers counted from H₂ in the gas were on average 0.33 eV too low (21%), and its energies to free an H atom 0.48 eV too high (18%). Some of the measured barriers count from H₂ dissolved in the oxide, which could move that first error by 0.1 eV (6%) either way. Those are all in Si, SiGe, SiC or SiO₂, and no other material's, passivant's or step's energy was checked."], "members": [{"member": "HF", "note": "In HSE06 and r²SCAN the start reacted as it relaxed, so it was relaxed again with Si165–F293 held apart, at about a learned potential's distance. It is no minimum, and energies that count from it depend on that distance. In HSE06 the path from the end has to climb at least 1.49 eV out of a well past the top, which is more than its barrier. So no rate is given that way. In HSE06 and r²SCAN the top still has the end's bonds unstretched. They change between other images, where a top of their own wasn't climbed, and could be higher. In HSE06 the path passes a well of at least 1.49 eV, so it is more than one step, and only one of its tops was climbed. In HSE06 the path dips at least 1.49 eV under its start on that side of the top, so the barrier from that dip is higher. In r²SCAN the path from the end has to climb at least 1.57 eV out of a well past the top, which is more than its barrier. So no rate is given that way. In r²SCAN the path passes a well of at least 1.57 eV, so it is more than one step, and only one of its tops was climbed. In r²SCAN the path dips at least 1.57 eV under its start on that side of the top, so the barrier from that dip is higher.", "HSE06": -0.54, "HISS": -0.73, "LC-ωPBE": -0.72, "r²SCAN": -0.68, "r²SCAN+rVV10": -0.78, "RPBE": -0.07}, {"member": "H₂", "HSE06": 0.53, "HISS": 0.43, "LC-ωPBE": 0.42, "r²SCAN": 0.65, "r²SCAN+rVV10": 0.61, "RPBE": 0.83}], "agreement": {"margin": 0.05, "all methods": {"on_each_member's_sign": {"agree": 2, "disagree": 0}, "on_each_pair's_order": {"agree": 1, "disagree": 0}}, "HISS against HSE06": {"on_each_member's_sign": {"agree": 2, "disagree": 0}, "on_each_pair's_order": {"agree": 1, "disagree": 0}, "mean_difference": -0.145, "mean_absolute_difference_as_percent_of_the_mean_size": 27.1, "mean_absolute_difference_in_changes_between_members_as_percent_of_their_mean_size": 8.4}, "LC-ωPBE against HSE06": {"on_each_member's_sign": {"agree": 2, "disagree": 0}, "on_each_pair's_order": {"agree": 1, "disagree": 0}, "mean_difference": -0.145, "mean_absolute_difference_as_percent_of_the_mean_size": 27.1, "mean_absolute_difference_in_changes_between_members_as_percent_of_their_mean_size": 6.5}, "r²SCAN against HSE06": {"on_each_member's_sign": {"agree": 2, "disagree": 0}, "on_each_pair's_order": {"agree": 1, "disagree": 0}, "mean_difference": -0.01, "mean_absolute_difference_as_percent_of_the_mean_size": 24.3, "mean_absolute_difference_in_changes_between_members_as_percent_of_their_mean_size": 24.3}, "r²SCAN+rVV10 against HSE06": {"on_each_member's_sign": {"agree": 2, "disagree": 0}, "on_each_pair's_order": {"agree": 1, "disagree": 0}, "mean_difference": -0.08, "mean_absolute_difference_as_percent_of_the_mean_size": 29.9, "mean_absolute_difference_in_changes_between_members_as_percent_of_their_mean_size": 29.9}, "RPBE against HSE06": {"on_each_member's_sign": {"agree": 2, "disagree": 0}, "on_each_pair's_order": {"agree": 1, "disagree": 0}, "mean_difference": 0.385, "mean_absolute_difference_as_percent_of_the_mean_size": 72.0, "mean_absolute_difference_in_changes_between_members_as_percent_of_their_mean_size": 15.9}}}]}